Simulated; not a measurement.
{"formula": "Ag2MgSiS4", "space_group": "I-4", "property": "point defect", "of": {"defect": "Al on Mg's site"}, "method": {"name": "r²SCAN supercell at one k-point, searched from several starting structures in PBEsol, corrected for its size, and set against HSE06's band edges", "program": "VASP 6.6.1, with our DFT code for the band edges and the permittivity, and pydefect 0.10.1 for the correction"}, "notes": ["Charges from +1 to −1 were calculated, in a supercell of 48 atoms whose images lie 10.5 Å apart. There, at one mean-value k-point, away from Γ, VASP relaxed twelve defect structures with PBEsol, and then, with r²SCAN, the best at each charge that the defect held. A relaxation stops, often at its first step in the second functional, once it is predicted to gain under 4 meV more in the first or 8 meV in the second, and that gain is counted. One that runs out of steps may have up to 50 meV left. The size correction (after Kumagai and Oba) uses a static permittivity of 7.3 to 7.9 by axis.", "The remaining notes are on the crystal's structure and ground state.", "r²SCAN puts Cu's and Ag's filled d levels too high, so such a compound's gap is typically 0.6 to 1.1 eV too narrow, and can close."], "caution": "Some of these results are doubtful; see the notes after them.", "values": {"host_band_gap_eV": 2.93, "stable_charges": [1, 0], "further_charges_may_be_stable": true, "transition_levels": [{"charges": "+1/0", "above_valence_band_eV": null, "below_conduction_band_eV": null}], "formation_energy_with_fermi_level_at_valence_band_top_eV": {"+1": -0.83, "0": null, "-1": 4.91}, "formation_energy_with_fermi_level_in_mid_gap_eV": 0.64, "growth_for_these_energies": {"favours_the_defect": "most", "chemical_potentials_from_elements_at_0_K_eV": {"Al": -2.6, "Mg": -2.96}, "in_equilibrium_with": ["the phases into which the crystal would decompose, in its place", "elemental Ag", "solid Ag₁₀Si₃S₁₁ from the Materials Project", "solid Ag₈SiS₆ from the Materials Project", "solid Mg₂SiS₄ from the Materials Project", "solid AgAlS₂ from the Materials Project"]}, "unpaired_electrons": {"+1": 0, "0": 1}}, "structure": {"cell": {"a": 5.714, "c": 10.617}, "sites": [["Ag", "2a", 0, 0, 0], ["Ag", "2c", 0, 0.5, 0.25], ["Mg", "2b", 0, 0, 0.5], ["Si", "2d", 0, 0.5, 0.75], ["S", "8g", 0.2088, 0.276, 0.6348]], "relaxed_in": "r²SCAN", "starting_structure": "a calculated one from the Alexandria database"}, "ground_state": {"method": "r²SCAN", "program": "our DFT code", "energy_above_hull_meV_per_atom": 6, "magnetic_order": "none"}, "notes_on_the_results": {"notes": ["Aligned by the mean electrostatic potential, HSE06's valence-band top lies 0.53 eV below r²SCAN's, and its conduction-band bottom 0.16 eV above r²SCAN's, whose gap is 2.24 eV with the supercell's settings. Unless it is said below, a deep level stays put while those edges move, so its depth changes by that edge's shift.", "It isn't known whether the defect can turn negative.", "At a charge of +1, it has 4 S at 2.29 Å, where Mg had 4 S at 2.44 Å. At a charge of 0 the defect has the localised electron. 31% of its orbital is on one Si, with 37% in all on three S nearby. The Si's 4 bonds to S, of 2.12 to 2.20 Å, lengthen by between 0.06 and 0.30 Å.", "At a charge of −1 it or the atoms near it can rearrange, but the best such structure that was found misses being stable by 0.05 eV where it comes nearest: it has 3 S at 2.38 to 2.41 Å and 1 Ag at 2.46 Å, where Mg had 4 S at 2.44 Å (of which 1 S is now 3.12 Å away), and lies 1.2 Å off the site, and one Ag atom has moved 1.1 Å off its site.", "These energies put the crystal 6 meV per atom above its competing phases of other formulas, which is within the functional's error, so it is taken as level with them, which narrows the chemical potentials' range or fixes them.", "The following capture's numbers are only for information, and aren't settled, since the energy of one of its two charges isn't. At a charge of 0 the defect can capture a hole from the valence-band top, which frees 2.75 eV. The atoms then move, by 5.2 amu^½ Å in mass-weighted distance, and give 0.86 eV to phonons, so the emission peaks at 1.89 eV. Of that relaxation, 0.12 eV is the correction for the cell's size, mostly for the ions' polarisation beyond it. The motion and its forces are only those within the cell. By the forces that set off that motion, the phonons' mean energy is 33 meV, and so the Huang–Rhys factor is 26. That makes the band 0.40 eV wide at half its height in the cold, and 0.53 eV at 300 K. The two states' parabolas cross 1.0 eV up, which is the classical barrier to capture without light. Any error in HSE06's gap passes into these energies.", "At a charge of 0 the electron is loosely trapped. In our tests such ones came out up to 1.1 eV deeper than in HSE06, so that charge's energy and levels aren't settled.", "These numbers aren't settled, and are only for information. With the Fermi level at the valence-band top, the formation energy came out at 1.92 eV at a charge of 0. A localised carrier's energy is from an orbital of the distorted cell without it, and moves with its band edge from r²SCAN to HSE06. Counted from the valence-band top, the runs put the level (+1/0) at 2.75 eV.", "With the Fermi level less than 0.83 eV above the valence-band top its energy is below zero, so it would form until it had pushed the Fermi level back.", "Only the nearest neighbours are listed, so longer bonds may be left out. HSE06 often makes so wide a gap too narrow, by a few tenths of an eV or, in the widest, by over 2 eV, so levels may lie further from one edge or both than is given, and one just inside the true gap may be missed. The edges' error also passes into the formation energies of charged states, and of those with a shallow or localised carrier."], "on_the_method": {"known_error": "Twenty donors' levels were 0.15 eV from measured ones on average, but the seven deeper than 0.1 eV were 0.4 off and the worst 1.4; formation energies were 0.5 eV off for Schottky and Frenkel pairs, nearly all in halides, and a like calculation of neutral oxygen vacancies was 0.8 eV off."}}, "run_times": {"this_property": ["Our DFT code, r²SCAN single point (8 atoms, 4×4×4 k-mesh): 7 s on 4 vCPUs (Intel Xeon).", "Our DFT code, HSE06 single point with band energies (8 atoms, 4×4×4 k-mesh, bands at 1 k-point): 26 s on 16 vCPUs (Intel Xeon).", "Our DFT code, r²SCAN single point with band energies (8 atoms, 5×5×5 k-mesh, bands at 4 k-points): 6 s on 4 vCPUs (Intel Xeon).", "Our DFT code, r²SCAN DFPT Γ-point phonons, permittivity and Born charges with their ground state (8 atoms, 5×5×5 k-mesh, further k-points of its own for the field's response): 38 s on 16 vCPUs (Intel Xeon).", "pydefect, finite-size charge corrections, 17 runs: 2 to 4 s each on 4 vCPUs (AMD EPYC), summing to 49 s.", "Its runs, timed or not, include those on the perfect crystal, and any on an element, but not those behind its hull of competing phases."]}}